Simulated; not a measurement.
{"formula": "AgBr2Cl6", "space_group": "C2/c", "property": "band gap", "method": {"name": "HSE06, without phonons or spin–orbit coupling", "program": "dft", "known_error": "We have no test on such magnets, and in our tests on 44 magnetic insulators of 3d metals HSE06 missed the measured gap by 0.7 eV on average."}, "notes": ["Whether the gap is direct is judged in the zone of the magnetic cell, which is twice as large as the crystal's primitive cell and folds its bands.", "The remaining notes are on the crystal's structure and ground state.", "r²SCAN+rVV10 can choose the wrong magnetic order, or give one to a crystal that really has none."], "caution": "The crystal's structure or ground state is in some doubt; see the notes after the results.", "values": {"band_gap_eV": 1.37, "gap_type": "indirect, but nearly direct", "least_direct_gap_eV": 1.38, "sizes_of_the_largest_moments_within_atomic_spheres_μB": {"Ag": 0.39, "Cl": 0.13}}, "structure": {"cell": {"a": 9.6, "b": 11.534, "c": 10.062, "beta": 90.22}, "sites": [["Ag", "4e", 0, 0.2746, 0.25], ["Br", "8f", 0.2435, -0.0251, 0.7563], ["Cl", "8f", 0.0895, 0.1261, 0.404], ["Cl", "8f", 0.1055, 0.4253, 0.392], ["Cl", "8f", 0.2444, 0.1813, 0.9348]], "relaxed_in": "r²SCAN+rVV10", "starting_structure": "a calculated one from the Alexandria database"}, "ground_state": {"method": "r²SCAN+rVV10", "program": "dft", "energy_above_hull_meV_per_atom": 43, "band_gap_eV": 0.5, "magnetic_order": "antiferromagnetic"}, "notes_on_the_results": {"notes": ["The remaining notes are on the crystal's structure and ground state.", "The crystal's relaxation moved far from the starting structure."]}, "run_times": {"this_property": ["HSE06 single point with band energies (36 atoms, 4 k-points, bands at 5 k-points, spin-polarised): 60 s on 32 vCPUs (Intel Xeon)."]}}